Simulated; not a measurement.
{"formula": "Sc6MnCo5", "space_group": "Immm", "property": "plasma frequency and Fermi velocity", "method": {"name": "r²SCAN", "program": "The DFT code and BoltzTraP2 26.3.1", "known_error": "In our tests on 28 metals, its plasma frequencies missed the measured ones by 13% in the median and were mostly too high, most of all in the magnets Fe and FeSn, at 1.7 and 2.6 times the measured."}, "notes": ["BoltzTraP2 interpolated the bands from 1178 irreducible k-points. The sums over the Fermi surface are at 300 K, without spin–orbit coupling. The plasma frequency is Drude's, unscreened. All electrons are taken to have one mean free path λ, which isn't calculated. Correlations that make electrons heavier are left out.", "These are the figures of the magnetic order that is given, and can change much with that order.", "The remaining notes are on the crystal's structure and ground state.", "r²SCAN puts the magnetic metals Cr, Fe and Co too low in energy beside many of their compounds, so one that has been made can seem unstable, most of all where that element is among its competing phases.", "r²SCAN can give a metal moments that are too large, or that the real one lacks, and can choose the wrong order."], "values": {"plasma_frequency_eV": 4.19, "rms_fermi_velocity_1e5_m_per_s": 5.38, "resistivity_times_mean_free_path_1e-16_ohm_m2": 16.0, "lowest_plasma_frequency_eV": 4.02, "highest_plasma_frequency_eV": 4.41, "resistivity_times_mean_free_path_along_best_axis_1e-16_ohm_m2": 14.4, "resistivity_times_mean_free_path_along_worst_axis_1e-16_ohm_m2": 17.1, "spin_polarisation_of_current_percent": 61}, "structure": {"cell": {"a": 4.488, "b": 6.379, "c": 13.483}, "sites": [["Sc", "4g", 0, 0.2623, 0], ["Sc", "8l", 0, 0.2441, 0.3288], ["Mn", "2b", 0, 0.5, 0.5], ["Co", "2c", 0.5, 0.5, 0], ["Co", "4i", 0, 0, 0.1602], ["Co", "4j", 0.5, 0, 0.3326]], "relaxed_in": "r²SCAN", "starting_structure": "a calculated one from the Alexandria database"}, "ground_state": {"method": "r²SCAN", "program": "dft", "energy_above_hull_meV_per_atom": 13, "magnetic_order": "ferromagnetic"}, "notes_on_the_results": {"notes": ["The plasma frequency is 4.41 eV along b, 4.13 along c and 4.02 along a, with a root mean square of 4.19.", "The resistivity times λ is 14.4 × 10⁻¹⁶ Ω m² along b, 16.7 along c and 17.1 along a, with a harmonic mean of 16.0.", "The mean plasma frequency is 3.76 eV for the majority spin and 1.86 eV for the minority spin, which add in squares. In these sums the two spins have 0.25 and 0.13 states per eV and atom, with root-mean-square velocities of 5.91 and 4.11 × 10⁵ m/s. With one relaxation time, the current's spin polarisation is 61%, in favour of the majority spin."]}, "run_times": {"this_property": ["r²SCAN single point with band energies, 9 runs (12 atoms, 576 k-points, spin-polarised): from 27 s (bands at 77 k-points) to 52 s (bands at 454 k-points) on 16 vCPUs (AMD EPYC), summing to 5.8 min.", "BoltzTraP2, band interpolation and Boltzmann transport, 4 runs (12 atoms): from 8 s (14 bands, 77 irreducible k-points) to 13 s (14 bands, 1,178 irreducible k-points) on 4 vCPUs (Intel Xeon), summing to 42 s.", "Together these used 95 vCPU-minutes."]}}